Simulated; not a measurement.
{"step": "Ru(dmbd)(CO)* → Ru(CO)* + dmbd*", "abbreviations": {"dmbd": "2,3-dimethylbutadiene, C6H10"}, "face": "CsCl-type RuSi(110)", "about": "Part of a network of reactions for the thermal atomic layer deposition of RuSi on itself. The slab was cut from the crystal at rev-vdW-DF2's lattice (a = 2.931 Å), and is 6.3 Å thick, with its lowest 50% of atoms held and Ru and Si outermost. In rev-vdW-DF2 it had the lowest surface energy of 8 endings of 5 low-index faces that aren't polar, each in its smallest cell, at chemical potentials midway between those of the film's equilibria with its two neighbouring solids. In rev-vdW-DF2's tests of this slab with Cl, CO and an adatom, a finer k-mesh than the energies' moved an energy of adsorption by up to 0.03 eV (1.5%), a wider cell (where the site was the same) by 0.02 eV (1.1%), and more held layers by 0.04 eV (2.2%), where the percentages are of those energies' mean size. The film is taken to be this form of the crystal, though it may grow in another, or be amorphous.", "method": "Plane-wave PAW DFT in our DFT code. rev-vdW-DF2 made the structures and vibrations, from starts that learned potentials proposed, and r²SCAN+rVV10, optB88-vdW and RPBE are single points on those structures. optB88-vdW is close kin to rev-vdW-DF2, so their agreement shows little, and RPBE has no dispersion, so it binds large fragments too weakly. A star marks what is adsorbed. Each fragment is alone in its cell on a clean face, where a film that grows is crowded and rough. Energies are electronic, with no zero-point energy unless they say so. The slab is Ru32Si32, with its lowest 32 atoms held, in a cell of 0.97 nm² by 25 Å, with a dipole correction. Its k-mesh is 2×2 shifted for structures and 3×3 for energies, which are extrapolated from a Gaussian smearing of 0.2 eV. Each energy had a search for lower electronic states. rev-vdW-DF2's also tested for a magnet, and the other methods have spin only where it found one. Wavenumbers are with the slab held still, so by the reduced mass the stretch of a bond to one of its atoms is too low, by up to about half where that atom is much the lighter. Reactants and products are each at their lowest found, and apart, from runs that aren't among those timed here. Atoms count as bonded within 1.22 times the sum of their covalent radii plus 0.1 Å, and hollows of different stacking aren't told apart.", "search": "The learned potential PET-MAD began 32 scans, and refined the lowest, which it also tried at 24 other places. Another learned potential climbed from 32 copies of the lowest tops. DFT tried 3 of the lowest paths, and a lower one may exist. Moves between sites and conformers are taken to be faster than the step. One calculator jumped between all these structures, which is the likely cause of any warning on its trajectory's energy.", "known_errors": ["Against 15 barriers of small molecules on Ru, Rh, Ir and NiAl, derived from measurements (three are those of functionals that match molecular beams, one of them RPBE), the mean absolute error was 0.41 eV (46% of the mean size) in rev-vdW-DF2, 0.50 (55%) in r²SCAN+rVV10, 0.35 (39%) in optB88-vdW and 0.16 (18%) in RPBE. On average rev-vdW-DF2 put the 7 from the gas 0.56 eV (77%) too low, the 5 splittings on the surface 0.29 eV (31%) too low and the 3 recombinations 0.28 eV (22%) too high. In rev-vdW-DF2, 29 differences between them of over 0.2 eV (0.87 on average) were 58% off, and 86% had the right sign. So rev-vdW-DF2 missed our pass mark (0.2 eV and 25%, with differences under 50% off and 85% right in sign). RPBE met it. Trends between faces are barely tested. No measured case had a halogen, a precursor or a large ligand, or was on Mo or a silicide.", "In all 26 whole reactions that were checked against tabulated enthalpies (of metal halides, carbonyls and RuO₄), all four methods put the way from the gaseous precursor to the film too far uphill, by a mean 1.6 to 1.9 eV a molecule (47% to 57% of the mean size). Their spread doesn't show this error, and how it's shared among the steps is unknown.", "A random 162 steps were searched again on PET-MAD alone, about three times as hard and from another seed. In rev-vdW-DF2 its top was over 0.1 eV lower (about 14% of a typical barrier) in 24, and that much higher in 11. Only 10 of the lower ones were converged saddles that lead to the products, and those were at most 0.5 eV lower.", "As a test of the program alone, VASP made r²SCAN+rVV10 single points on the same structures for 1099 steps of smaller fragments without spin. Its barriers differed from our DFT code's by a mean 0.004 eV (0.6% of their mean size), and by at most 0.03."], "outcome": "The top is a saddle that was converged on DFT's forces, with a negative curvature along its mode. DFT relaxations from its two sides gave the structures before and after it. Those could stop at 0.05 eV/Å, so either may be a shelf and no true minimum.", "top_above_the_reactants_eV": {"r²SCAN+rVV10": 2.01, "optB88-vdW": 1.79, "RPBE": 2.02}, "reaction_energy_eV": {"rev-vdW-DF2": 1.02, "r²SCAN+rVV10": 1.05, "optB88-vdW": 1.03, "RPBE": 1.36, "range": "0.34 eV, 30% of their mean size (0.03 eV without RPBE)", "signs": "agree"}, "rates": {"about": "By transition-state theory, at kT/h over the highest in free energy of the top and the two sides, with no tunnelling, diffusion or count of equivalent paths. Where two fragments meet, a constant is per site, and is to be multiplied by both coverages. The adsorbate's atoms vibrate harmonically on a rigid slab, with imaginary modes and those under 50 cm⁻¹ raised to that, which understates the entropy of what is loosely bound.", "°C": [200, 300, 400], "forward": {"rev-vdW-DF2_zero_point_change_to_the_top_eV": -0.09, "rev-vdW-DF2_prefactor_over_the_top_at_300_°C_per_s": "1.3e+14", "log10_rate_constant_per_s": {"rev-vdW-DF2": [-5.8, -2.2, 0.3], "r²SCAN+rVV10": [-6.4, -2.7, -0.2], "optB88-vdW": [-4.1, -0.8, 1.5], "RPBE": [-6.5, -2.8, -0.2], "range": [2.4, 2.0, 1.7], "range_without_RPBE": [2.3, 1.9, 1.7]}}, "backward": {"rev-vdW-DF2_zero_point_change_to_the_top_eV": -0.08, "rev-vdW-DF2_prefactor_over_the_top_at_300_°C_per_s": "2.7e+14", "log10_rate_constant_per_s": {"rev-vdW-DF2": [5.3, 7.0, 8.2], "r²SCAN+rVV10": [5.0, 6.7, 8.0], "optB88-vdW": [7.1, 8.4, 9.4], "RPBE": [8.2, 9.4, 10.2], "range": [3.2, 2.7, 2.2], "range_without_RPBE": [2.1, 1.7, 1.4]}}}, "in_rev-vdW-DF2": {"apart": {"Ru(dmbd)(CO)*": "Ru to 2 Ru and 2 Si; C to 1 Ru", "Ru(CO)*": "Ru to 2 Ru and 2 Si", "dmbd*": "C to 1 Ru (×4)"}, "along_the_path": {"before": {"eV_against_the_top_on_the_structures_mesh": -2.06, "parting_Ru1–C10_Å": 2.21, "bonded": "Ru to 2 Ru and 2 Si; C to 1 Ru"}, "top": {"eV_against_the_top_on_the_structures_mesh": 0.0, "parting_Ru1–C10_Å": 2.97, "bonded": "Ru to 2 Ru and 2 Si; C to 1 Ru"}, "after": {"eV_against_the_top_on_the_structures_mesh": -0.95, "parting_Ru1–C10_Å": 4.08, "bonded": "Ru to 2 Ru and 2 Si; C to 1 Ru (×5)"}}, "at_the_top": {"bonds_to_the_slab_Å": {"Ru1–Si(s)": [2.28, 2.36], "Ru1–Ru(s)": [2.79, 2.8], "C18–Ru(s)": [2.01]}, "own_bonds_Å": {"C2–C5": 1.35, "C5–C6": 1.5, "C5–C10": 1.48, "C10–C11": 1.36, "C10–C14": 1.51, "Ru1–C18": 2.0, "C18–O19": 1.19}, "bader_charge_e": -0.7, "bader_charges_e": {"Ru1": -0.31, "C2": -0.06, "C5": -0.01, "C6": 0.01, "C10": -0.03, "C11": -0.09, "C14": -0.03, "C18": 0.7, "O19": -1.11}, "work_function_eV": {"clean": 5.14, "with_it": 4.3}, "d_band_centre_of_the_bonded_atoms_when_clean_eV": -1.33, "largest_move_of_a_slab_atom_Å": 0.22, "wavenumbers_cm-1": "89i 38 44 55 69 84 88 108 118 129 156 186 196 220 283 309 368 391 397 452 454 488 525 682 713 731 835 891 902 953 970 987 998 1017 1178 1276 1343 1353 1368 1388 1397 1414 1430 1447 1535 1604 1735 2850 2878 2934 2966 2986 2992 3027 3050 3112 3134", "structure_Å": "Ru1 0.00 0.00 1.70; C2 2.99 3.60 3.28; H3 4.00 3.19 3.23; H4 2.90 4.69 3.26; C5 1.90 2.82 3.41; C6 0.53 3.44 3.54; H7 -0.12 3.12 2.70; H8 0.02 3.14 4.47; H9 0.59 4.53 3.52; C10 2.01 1.35 3.43; C11 3.03 0.69 2.82; H12 3.85 1.23 2.33; H13 3.14 -0.39 2.91; C14 0.98 0.57 4.22; H15 1.00 0.86 5.28; H16 -0.06 0.78 3.90; H17 1.17 -0.51 4.17; C18 -1.85 0.72 1.94; O19 -2.45 0.79 2.97; Si(s) 0.80 1.19 -0.07; Si(s) -0.99 -1.47 0.15; Ru(s) -1.88 1.12 -0.03; Ru(s) 1.58 -1.36 -0.18"}}, "run_times": ["a search for a fragment's poses with the learned potential PET-MAD (83 atoms): 517 s on 16 vCPUs (AMD EPYC).", "a search for a step's saddles with the learned potential PET-MAD (83 atoms): 2,278 s on 16 vCPUs (Intel Xeon).", "rev-vdW-DF2 search for a saddle and its ends in our DFT code, with the learned potential PET-MAD choosing the steps, 2 runs (83 atoms): 121 to 2,302 s each on 16 vCPUs (AMD EPYC).", "rev-vdW-DF2 relaxation of a slab in our DFT code (64 atoms): 22 s on 16 vCPUs (AMD EPYC).", "rev-vdW-DF2 single point on a slab in our DFT code, with a search for lower electronic states, 3 runs (64 to 83 atoms): 13 to 389 s each on 16 vCPUs (AMD EPYC).", "r²SCAN+rVV10 single point on a slab in our DFT code, with a search for lower electronic states, 2 runs (64 to 83 atoms): 79 to 95 s each on 16 vCPUs (AMD EPYC).", "optB88-vdW single point on a slab in our DFT code, with a search for lower electronic states, 2 runs (64 to 83 atoms): 22 to 47 s each on 16 vCPUs (AMD EPYC).", "RPBE single point on a slab in our DFT code, with a search for lower electronic states, 2 runs (64 to 83 atoms): 19 to 57 s each on 16 vCPUs (AMD EPYC, Intel Xeon).", "searches for saddles and their ends with a learned potential, and not DFT (83 atoms): 29 s on one shared H100.", "rev-vdW-DF2 force constants of an adsorbate by finite differences in our DFT code, 4 runs (83 atoms): 330 to 533 s each on 16 vCPUs (AMD EPYC, Intel Xeon)."]}